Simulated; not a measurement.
{"series": "Ions by the loss of Cl from MCl3(OEt), in the gas", "what_changes": "the central atom, M", "about": "These values are gathered from the members' own records, and the series may have further members that aren't given here. A pair of members is compared in the methods that have both. The methods disagree on it if two put it in opposite orders, each by more than any stated margin, and it's otherwise too close to tell if one is within that margin. Signs are counted likewise. A percentage is null where the mean size is within the margin. Agreement between methods doesn't show that they're right.", "quantities": [{"quantity": "the threshold at 0 K of dissociative attachment, with the electron on what is lost, in eV", "methods_and_checks": ["A threshold is the least energy that an electron has to bring for the parts at rest, with no barrier or resonance calculated, and a negative one means that the step gives out energy. Single points in PySCF, in a triple-zeta basis with diffuse functions (quadruple zeta for CCSD(T)), on ωB97X-D3(BJ) structures, with a shared spin–orbit shift and, unless the value is vertical, zero-point energy. A member may never have been made. Each ion has the lowest form that any start reached. Other isomers weren't searched for, and may lie lower. Thresholds of attachment aren't checked against measurements."], "members": [{"member": "e⁻ + TiCl3(OEt) → TiCl2(OEt) + Cl⁻", "note": "ωB97M-V is 0.38 eV from CCSD(T) for this value, so the main value is unsure.", "ωB97M-V": 0.22, "PBE0-D3(BJ)": 0.44, "r²SCAN-D4": 0.73, "B2GP-PLYP-D3(BJ)": 0.65, "CCSD(T)": 0.6}, {"member": "e⁻ + ZrCl3(OEt) → ZrCl2(OEt) + Cl⁻", "ωB97M-V": 1.4, "PBE0-D3(BJ)": 1.44, "r²SCAN-D4": 1.46, "B2GP-PLYP-D3(BJ)": 1.54, "CCSD(T)": 1.47}, {"member": "e⁻ + HfCl3(OEt) → HfCl2(OEt) + Cl⁻", "ωB97M-V": 1.72, "PBE0-D3(BJ)": 1.72, "r²SCAN-D4": 1.72, "B2GP-PLYP-D3(BJ)": 1.82, "CCSD(T)": 1.75}, {"member": "e⁻ + VCl3(OEt) → VCl2(OEt) + Cl⁻", "note": "ωB97M-V is 0.37 eV from CCSD(T) for this value, so the main value is unsure. CCSD(T) is unsure, since its triples move it by 0.70 eV for this value.", "ωB97M-V": -0.61, "PBE0-D3(BJ)": -0.4, "r²SCAN-D4": 0.0, "B2GP-PLYP-D3(BJ)": -0.11, "CCSD(T)": -0.24}, {"member": "e⁻ + TaCl3(OEt) → TaCl2(OEt) + Cl⁻", "note": "In ωB97M-V, TaCl2(OEt) is a mixture of spins (⟨S²⟩ is 0.25, against 0.00 for a pure singlet), and no energy is corrected for that.", "ωB97M-V": 0.64, "PBE0-D3(BJ)": 0.84, "r²SCAN-D4": 0.85, "B2GP-PLYP-D3(BJ)": 0.82, "CCSD(T)": 0.61}, {"member": "e⁻ + MoCl3(OEt) → MoCl2(OEt) + Cl⁻", "ωB97M-V": -0.27, "PBE0-D3(BJ)": -0.12, "r²SCAN-D4": 0.04, "B2GP-PLYP-D3(BJ)": -0.04, "CCSD(T)": -0.18}, {"member": "e⁻ + GeCl3(OEt) → GeCl2(OEt) + Cl⁻", "ωB97M-V": 0.29, "PBE0-D3(BJ)": 0.3, "r²SCAN-D4": 0.21, "B2GP-PLYP-D3(BJ)": 0.37, "CCSD(T)": 0.44}, {"member": "e⁻ + SnCl3(OEt) → SnCl2(OEt) + Cl⁻", "ωB97M-V": 0.02, "PBE0-D3(BJ)": -0.01, "r²SCAN-D4": -0.09, "B2GP-PLYP-D3(BJ)": 0.02, "CCSD(T)": 0.11}], "agreement": {"margin": 0.05, "all methods": {"on_each_member's_sign": {"agree": 5, "disagree": 1, "too_close_to_tell": 2}, "on_each_pair's_order": {"agree": 23, "disagree": 3, "too_close_to_tell": 2}}, "PBE0-D3(BJ) against ωB97M-V": {"on_each_member's_sign": {"agree": 7, "disagree": 0, "too_close_to_tell": 1}, "on_each_pair's_order": {"agree": 27, "disagree": 1}, "mean_difference": 0.1, "mean_absolute_difference_as_percent_of_the_mean_size": 16.6, "mean_absolute_difference_in_changes_between_members_as_percent_of_their_mean_size": 13.1}, "r²SCAN-D4 against ωB97M-V": {"on_each_member's_sign": {"agree": 5, "disagree": 0, "too_close_to_tell": 3}, "on_each_pair's_order": {"agree": 24, "disagree": 3, "too_close_to_tell": 1}, "mean_difference": 0.189, "mean_absolute_difference_as_percent_of_the_mean_size": 36.6, "mean_absolute_difference_in_changes_between_members_as_percent_of_their_mean_size": 34.1}, "B2GP-PLYP-D3(BJ) against ωB97M-V": {"on_each_member's_sign": {"agree": 6, "disagree": 0, "too_close_to_tell": 2}, "on_each_pair's_order": {"agree": 27, "disagree": 1}, "mean_difference": 0.208, "mean_absolute_difference_as_percent_of_the_mean_size": 32.1, "mean_absolute_difference_in_changes_between_members_as_percent_of_their_mean_size": 21.4}, "CCSD(T) against ωB97M-V": {"on_each_member's_sign": {"agree": 7, "disagree": 0, "too_close_to_tell": 1}, "on_each_pair's_order": {"agree": 26, "disagree": 1, "too_close_to_tell": 1}, "mean_difference": 0.144, "mean_absolute_difference_as_percent_of_the_mean_size": 23.4, "mean_absolute_difference_in_changes_between_members_as_percent_of_their_mean_size": 18.1}}}, {"quantity": "the threshold at 0 K of dissociative ionisation, in eV", "methods_and_checks": ["A threshold is the least energy that an electron has to bring for the parts at rest, with no barrier or resonance calculated, and a negative one means that the step gives out energy. Single points in PySCF, in a triple-zeta basis with diffuse functions (quadruple zeta for CCSD(T)), on ωB97X-D3(BJ) structures, with a shared spin–orbit shift and, unless the value is vertical, zero-point energy. A member may never have been made. Each ion has the lowest form that any start reached. Other isomers weren't searched for, and may lie lower. The check that follows covers only the members that are marked as within it. On 16 measured thresholds of dissociative ionisation (of halomethanes, three hydrides and three carbonyls), ωB97M-V is off by a mean of 0.25 eV (2.1%), which passes the limit of 3% that was set beforehand, as do its trends."], "members": [{"member": "e⁻ + TiCl3(OEt) → TiCl2(OEt)⁺ + Cl + 2 e⁻", "ωB97M-V": 12.03, "PBE0-D3(BJ)": 12.0, "r²SCAN-D4": 12.04, "B2GP-PLYP-D3(BJ)": 11.98, "CCSD(T)": 12.06}, {"member": "e⁻ + ZrCl3(OEt) → ZrCl2(OEt)⁺ + Cl + 2 e⁻", "ωB97M-V": 12.06, "PBE0-D3(BJ)": 11.99, "r²SCAN-D4": 12.02, "B2GP-PLYP-D3(BJ)": 12.06, "CCSD(T)": 12.08}, {"member": "e⁻ + HfCl3(OEt) → HfCl2(OEt)⁺ + Cl + 2 e⁻", "ωB97M-V": 12.34, "PBE0-D3(BJ)": 12.26, "r²SCAN-D4": 12.33, "B2GP-PLYP-D3(BJ)": 12.32, "CCSD(T)": 12.33}, {"member": "e⁻ + VCl3(OEt) → VCl2(OEt)⁺ + Cl + 2 e⁻", "ωB97M-V": 11.55, "PBE0-D3(BJ)": 11.5, "r²SCAN-D4": 11.51, "B2GP-PLYP-D3(BJ)": 11.4, "CCSD(T)": 11.48}, {"member": "e⁻ + TaCl3(OEt) → TaCl2(OEt)⁺ + Cl + 2 e⁻", "ωB97M-V": 11.12, "PBE0-D3(BJ)": 11.07, "r²SCAN-D4": 11.09, "B2GP-PLYP-D3(BJ)": 11.01, "CCSD(T)": 10.99}, {"member": "e⁻ + MoCl3(OEt) → MoCl2(OEt)⁺ + Cl + 2 e⁻", "ωB97M-V": 11.28, "PBE0-D3(BJ)": 11.26, "r²SCAN-D4": 11.29, "B2GP-PLYP-D3(BJ)": 11.17, "CCSD(T)": 11.17}, {"member": "e⁻ + GeCl3(OEt) → GeCl2(OEt)⁺ + Cl + 2 e⁻", "ωB97M-V": 11.79, "PBE0-D3(BJ)": 11.75, "r²SCAN-D4": 11.77, "B2GP-PLYP-D3(BJ)": 11.71, "CCSD(T)": 11.79}, {"member": "e⁻ + SnCl3(OEt) → SnCl2(OEt)⁺ + Cl + 2 e⁻", "note": "In ωB97M-V the form found of SnCl2(OEt)⁺ lies 0.66 eV above SnCl2 and OEt⁺ (rearranged), so it's at best metastable, and a loose complex of those would be lower.", "ωB97M-V": 11.81, "PBE0-D3(BJ)": 11.72, "r²SCAN-D4": 11.76, "B2GP-PLYP-D3(BJ)": 11.71, "CCSD(T)": 11.79}], "agreement": {"margin": 0.05, "all methods": {"on_each_member's_sign": {"agree": 8, "disagree": 0}, "on_each_pair's_order": {"agree": 26, "disagree": 0, "too_close_to_tell": 2}}, "PBE0-D3(BJ) against ωB97M-V": {"on_each_member's_sign": {"agree": 8, "disagree": 0}, "on_each_pair's_order": {"agree": 26, "disagree": 0, "too_close_to_tell": 2}, "mean_difference": -0.0537, "mean_absolute_difference_as_percent_of_the_mean_size": 0.5, "mean_absolute_difference_in_changes_between_members_as_percent_of_their_mean_size": 6.0}, "r²SCAN-D4 against ωB97M-V": {"on_each_member's_sign": {"agree": 8, "disagree": 0}, "on_each_pair's_order": {"agree": 26, "disagree": 0, "too_close_to_tell": 2}, "mean_difference": -0.0213, "mean_absolute_difference_as_percent_of_the_mean_size": 0.2, "mean_absolute_difference_in_changes_between_members_as_percent_of_their_mean_size": 5.5}, "B2GP-PLYP-D3(BJ) against ωB97M-V": {"on_each_member's_sign": {"agree": 8, "disagree": 0}, "on_each_pair's_order": {"agree": 26, "disagree": 0, "too_close_to_tell": 2}, "mean_difference": -0.0775, "mean_absolute_difference_as_percent_of_the_mean_size": 0.7, "mean_absolute_difference_in_changes_between_members_as_percent_of_their_mean_size": 12.2}, "CCSD(T) against ωB97M-V": {"on_each_member's_sign": {"agree": 8, "disagree": 0}, "on_each_pair's_order": {"agree": 26, "disagree": 0, "too_close_to_tell": 2}, "mean_difference": -0.0362, "mean_absolute_difference_as_percent_of_the_mean_size": 0.4, "mean_absolute_difference_in_changes_between_members_as_percent_of_their_mean_size": 14.3}}}, {"quantity": "the threshold at 0 K of dissociative attachment, with the electron on what remains, in eV", "methods_and_checks": ["A threshold is the least energy that an electron has to bring for the parts at rest, with no barrier or resonance calculated, and a negative one means that the step gives out energy. Single points in PySCF, in a triple-zeta basis with diffuse functions (quadruple zeta for CCSD(T)), on ωB97X-D3(BJ) structures, with a shared spin–orbit shift and, unless the value is vertical, zero-point energy. A member may never have been made. Each ion has the lowest form that any start reached. Other isomers weren't searched for, and may lie lower. Thresholds of attachment aren't checked against measurements."], "members": [{"member": "e⁻ + TiCl3(OEt) → TiCl2(OEt)⁻ + Cl", "note": "ωB97M-V is 0.51 eV from CCSD(T) for this value, so the main value is unsure. CCSD(T) is unsure, since its triples move it by 0.89 eV for this value.", "ωB97M-V": 2.42, "PBE0-D3(BJ)": 2.67, "r²SCAN-D4": 3.17, "B2GP-PLYP-D3(BJ)": 2.96, "CCSD(T)": 2.93}, {"member": "e⁻ + ZrCl3(OEt) → ZrCl2(OEt)⁻ + Cl", "ωB97M-V": 4.04, "PBE0-D3(BJ)": 4.18, "r²SCAN-D4": 4.3, "B2GP-PLYP-D3(BJ)": 4.14, "CCSD(T)": 3.98}, {"member": "e⁻ + HfCl3(OEt) → HfCl2(OEt)⁻ + Cl", "ωB97M-V": 4.37, "PBE0-D3(BJ)": 4.42, "r²SCAN-D4": 4.55, "B2GP-PLYP-D3(BJ)": 4.39, "CCSD(T)": 4.21}, {"member": "e⁻ + VCl3(OEt) → VCl2(OEt)⁻ + Cl", "note": "ωB97M-V is 0.53 eV from CCSD(T) for this value, so the main value is unsure. CCSD(T) is unsure, since its triples move it by 1.16 eV for this value.", "ωB97M-V": 0.83, "PBE0-D3(BJ)": 1.12, "r²SCAN-D4": 1.76, "B2GP-PLYP-D3(BJ)": 1.43, "CCSD(T)": 1.36}, {"member": "e⁻ + TaCl3(OEt) → TaCl2(OEt)⁻ + Cl", "ωB97M-V": 3.5, "PBE0-D3(BJ)": 3.64, "CCSD(T)": 3.36}, {"member": "e⁻ + MoCl3(OEt) → MoCl2(OEt)⁻ + Cl", "ωB97M-V": 1.6, "PBE0-D3(BJ)": 1.78, "r²SCAN-D4": 2.04, "B2GP-PLYP-D3(BJ)": 1.87, "CCSD(T)": 1.64}, {"member": "e⁻ + GeCl3(OEt) → GeCl2(OEt)⁻ + Cl", "ωB97M-V": 0.31, "PBE0-D3(BJ)": 0.42, "r²SCAN-D4": 0.43, "B2GP-PLYP-D3(BJ)": 0.4, "CCSD(T)": 0.42}, {"member": "e⁻ + SnCl3(OEt) → SnCl2(OEt)⁻ + Cl", "ωB97M-V": -0.22, "PBE0-D3(BJ)": -0.17, "r²SCAN-D4": -0.17, "B2GP-PLYP-D3(BJ)": -0.3, "CCSD(T)": -0.23}]}]}